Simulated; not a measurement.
{"formula": "KYGeS4", "space_group": "P2_1", "property": "surface energy and band edges", "of": {"face": "(0 1 1)", "terminations": ["S, with K at 0.49 Å beneath it as cut", "K, with S at 0.08 Å beneath it as cut"]}, "method": {"name": "r²SCAN+rVV10 on a slab", "program": "dft"}, "notes": ["The cut breaks 8.9 K–S (3.16 to 3.64 Å) and 4.4 Y–S (2.82 to 2.95 Å) bonds per nm², for the two new faces together.", "The slab's two sides differ, so its energy and stress are their means, and any pair of numbers is in the order of the terminations.", "The slab is bare and stoichiometric. A learned potential (PET-OMat) chose its cut.", "The remaining notes are on the crystal's structure and ground state.", "The gap in r²SCAN+rVV10 is typically 20 to 30% too narrow, by our tests."], "caution": "Some of these results are doubtful; see the notes after them.", "values": {"mean_surface_energy_J_per_m2": null, "ionisation_energy_eV": null, "electron_affinity_eV": null}, "structure": {"cell": {"a": 6.462, "b": 6.639, "c": 8.515, "beta": 107.81}, "sites": [["K", "2a", 0.2393, 0, 0.4375], ["Y", "2a", 0.2698, 0.0158, 0.9476], ["Ge", "2a", 0.2782, 0.4812, 0.1777], ["S", "2a", 0.0667, 0.4173, 0.9247], ["S", "2a", 0.0764, 0.4787, 0.3411], ["S", "2a", 0.4717, 0.7417, 0.7773], ["S", "2a", 0.4859, 0.752, 0.2057]], "relaxed_in": "r²SCAN+rVV10", "starting_structure": "a calculated one from the Materials Project", "slab": {"atoms": 56, "thickness_A": 20.5, "surface_cell": {"a": 6.46, "b": 10.8, "gamma": 76.0}}}, "ground_state": {"method": "r²SCAN+rVV10", "program": "dft", "energy_above_hull_meV_per_atom": 0, "magnetic_order": "none"}, "notes_on_the_results": {"notes": ["As cut, the slab has an electric field inside, from a polar cut or from charge that passes between its sides, and it wasn't relaxed. Another termination of this face needn't have one. Such a field tilts a slab's levels, and makes its energy depend on its thickness. So its figures are unreliable, and none is given as a value."], "on_the_method": {"known_error": "None applies, since it gives no value."}}, "run_times": {"this_property": ["The learned potential PET-OMat, first guess at the structure, which DFT may not use (14 atoms): 14 s on 4 vCPUs (AMD EPYC).", "The learned potential PET-OMat, screening and relaxations of candidate slabs, 5 runs (at most 128 atoms): from 58 s (1 face) to 6.2 min (13 faces) on 16 vCPUs, summing to 14 min.", "r²SCAN+rVV10 relaxation in a fixed cell, 6 runs (cell with vacuum): from 11 s (28 atoms, 6 k-points, 5 steps) to 50 s (112 atoms, 3 k-points, 5 steps) on 16 vCPUs, summing to 2.8 min.", "r²SCAN+rVV10 single point, 13 runs: from 7 s (28 atoms, 12 k-points, cell with vacuum) to 3.5 min (42 atoms, 63 k-points, cell with vacuum) on 16 vCPUs, summing to 8.8 min.", "r²SCAN+rVV10 single point, 7 runs: from 23 s (14 atoms, 48 k-points) to 27 s (28 atoms, 4 k-points, cell with vacuum) on 4 vCPUs (Intel Xeon), summing to 2.9 min.", "r²SCAN+rVV10 single point with band energies, 3 runs (cell with vacuum): from 21 s (42 atoms, 16 k-points, bands at 16 k-points) to 1.7 min (112 atoms, 4 k-points, bands at 10 k-points) on 16 vCPUs (AMD EPYC), summing to 2.5 min.", "r²SCAN+rVV10 single point with band energies, 2 runs (14 atoms, bands at 1 k-point): 14 s (24 k-points) and 15 s (30 k-points) on 4 vCPUs (Intel Xeon).", "HSE06 single point with band energies (14 atoms, 30 k-points, bands at 3 k-points): 17 s on 16 vCPUs (Intel Xeon).", "HSE06 single point, 3 runs (cell with vacuum): from 13 s (28 atoms, 4 k-points) to 74 s (70 atoms, 2 k-points) on 16 vCPUs (AMD EPYC), summing to 1.7 min.", "Together these used 8.2 vCPU-hours.", "These runs were for 5 cuts of its faces together."]}}